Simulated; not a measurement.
{"kind": "the pinning of a ferroelectric domain wall by a point defect", "material": "HfO₂", "phase": "the polar orthorhombic phase (Pca2₁), with its long axis a, its polar and spacer layers of oxygen stacked along b, and its polar axis c. Its non-polar parent is taken as the cubic fluorite", "condition": "on its own relaxed lattice", "wall": "head-to-tail 90° wall on (011), a twin that exchanges b and c, by the operation (a,c,b)", "domains": "B is A under the operation (a,c,b) about a cation's site of the cubic fluorite. The tetragonal pattern is the oxygen columns' alternating shift along a.", "route": "As the wall moves, each oxygen stays within its own tetrahedron of cations.", "defect": "Ce in place of Hf, neutral", "site": "at (0, 0, 0) of the non-polar parent's cell", "method": "Plane-wave PAW DFT at 0 K, with no applied field and no zero-point energy, in our DFT code, whose builds are named with the runs below. The main method is r²SCAN+rVV10, on whose forces the structures were relaxed. The periodic cell has 264 sites and two walls, and is 39 Å long. Its vectors are held at the clean cell's, midway through a step. The defect repeats every 8.8 Å along the wall, one to 74 Å², and every energy is for that area. One wall was put at 4 places, 3.6 Å apart. At each, the defect began on its own site, wherever the switching had carried that, and its diffusion wasn't searched. Deep in a domain the defect lies 11.8 Å or more from either wall. Each time DFT relaxed it, the learned potential PET-MAD then relaxed 11 shaken copies, and DFT tried the lowest other forms that it found, and those from the wall's other places, if any. PET-MAD also relaxed up to 10 starts each time with one nearby oxygen moved by about 1 Å. DFT tried up to three low forms from those, and any like forms from the other places, short of a hop, which lowered none of the structures. A wall's stated distance leaves out any slide or lean of under a fifth of a step. At its lowest place, the host's moves and any empty site count from a clean cell whose wall lies only about there, which can shift them by 0.1 Å or more. A climbing elastic band joins each place to the next. It began on the clean wall's path, and on another too where PET-MAD found a lower one from other orders of the moving rows. The values in r²SCAN, PBEsol, LDA and HSE06 are single points on the main method's structures, stretched to each one's own lattice, which tend to agree better than separate relaxations would. Our DFT code's energies are on a shifted 2×2×1 k-mesh, at a cutoff of 540 eV (510 in HSE06). Its search for lower electronic states was on for each of those points, which were closed shells, without spin.", "numerical_checks": "For 55 cases in AlN, GaN and ZnO, a cell of 1.5 or 2 times the area, with longer columns, changed 54 bindings by 0.012 eV on average (7% of their mean size, and 0.15 eV at most, though some under 0.04 eV rose by half or more), and one by 0.22 eV, or 46% (GaN's N vacancy with a charge of +3, which took another form in the wider cell). But the barrier through the defect, less the clean wall's, fell in 46 of the 47 that have one, on average by about 100% of its mean size, and in nine enough to change its sign. For three defects in PbTiO₃, at 2.25 times the area, those two changes were 27% and 87%. For six at HfO₂'s Pbca wall, at twice the area, they were 7% and 104%, and for a charged vacancy the second changed sign. At another of HfO₂'s (010) walls three bindings fell by 8 to 38%, most for a charged vacancy that had held the wall partway through a step. So barriers, and such bindings, hold only for the cell that is named. Other walls of fluorites, and the niobates, hadn't been compared so. In 16 cases VASP's bindings on the same structures differed by 4% on average. Three times as many shaken copies changed none of 15 defects in AlN, HfO₂ and PbTiO₃ by over 1 meV, but shakes can miss a lower form altogether. Only fluorites can have had such starts, and the method says if they did. ", "series": ["The head-to-tail 90° wall on (011), a twin that exchanges b and c, by the operation (a,c,b), moving so that each oxygen stays within its own tetrahedron of cations, in HfO₂, on its own relaxed lattice, with a defect at (0, 0, 0) of the non-polar parent's cell, in a supercell of 264 sites, changing the defect", "The head-to-tail 90° wall on (011), a twin that exchanges b and c, by the operation (a,c,b), moving so that each oxygen stays within its own tetrahedron of cations, with Ce in place of a cation, neutral, at (0, 0, 0) of the non-polar parent's cell, in a supercell of 264 sites, changing the crystal"], "lab_check": "No measured wall energy, barrier or binding energy was found for HfO₂ or ZrO₂, so these values are unchecked. Of the first twelve 180° walls calculated in Hf₀.₅Zr₀.₅O₂, the main method's lowest is the one that is locally Pbca, which is the one that has been imaged (PMC8814215). That is a weak test, since earlier calculations agree. A preprint's line scans find more La at two of HfO₂'s walls than in the domains (arXiv:2603.15041), and our mark, set beforehand, was that La paired with a vacancy binds by over 0.05 eV at more than half of the walls. It does so at four of the six that were calculated, one of them by only 0.07 eV, and the other two give no binding, since the vacancy hops. That too is weak, as it tests only a sign, and our rule for telling a hop was settled after those runs.", "doubts": ["Some of these results are doubtful; see the notes after them."], "frame": "The wall lies in the xy plane, with the domain A above it and B below, and a step moves it upwards, so that B grows. From the non-polar parent, A's cations are shifted against its anions towards +x, and B's towards −x, and at a 90° wall both towards +z as well. A row is a line of atoms along x.", "meanings": "The binding energy is how far the lowest of the wall's places lies below the defect deep in the domain that it prefers. It's about zero or negative for a defect that repels the wall. The highest climb is the largest rise from any place to a later one as the wall passes, where steps beyond those calculated are taken to have the clean barrier.", "binding_energy_eV": {"r²SCAN+rVV10": 0.092, "r²SCAN": 0.081, "PBEsol": 0.093, "LDA": 0.118, "HSE06": 0.075}, "energy_deep_in_B_less_that_deep_in_A_eV": {"r²SCAN+rVV10": 0.001, "r²SCAN": 0.0, "PBEsol": 0.001, "LDA": 0.002, "HSE06": 0.0}, "clean_wall's_barrier_eV": {"r²SCAN+rVV10": 0.069, "r²SCAN": 0.064, "PBEsol": 0.079, "LDA": 0.088, "HSE06": 0.06}, "highest_climb_to_pass_the_defect_upwards_and_downwards_eV": {"r²SCAN+rVV10": [0.161, 0.245], "r²SCAN": [0.145, 0.221], "PBEsol": [0.172, 0.242], "LDA": [0.208, 0.281], "HSE06": [0.135, 0.196]}, "agreement": "The methods agree on the sign of the defect's binding energy to the wall, and span 36% of the largest value. The methods agree on the sign of the highest climb to pass the defect, in the harder direction, less the clean wall's barrier, and span 30% of the largest value.", "as_the_wall_passes": {"states": ["defect deep in A", "wall 6.0 Å below the defect", "top of band 1", "wall 1.3 Å above the defect", "top of band 2", "wall 4.7 Å above the defect", "defect deep in B"], "energies_eV": {"r²SCAN+rVV10": [0.0, 0.022, 0.153, -0.092, -0.002, -0.017, 0.001], "r²SCAN": [0.0, 0.017, 0.14, -0.081, -0.012, -0.02, 0.0], "PBEsol": [0.0, 0.016, 0.149, -0.093, 0.0, -0.019, 0.001], "LDA": [0.0, 0.019, 0.163, -0.118, 0.006, -0.019, 0.002], "HSE06": [0.0, 0.012, 0.121, -0.075, -0.015, -0.02, 0.0]}}, "in_r²SCAN+rVV10": {"clean_wall_energy_mJ_per_m2": 348, "single_domain": {"lattice_Å": {"a": 5.231, "b": 5.018, "c": 5.043}, "change_of_polarisation_as_the_wall_passes_by_Berry_phases_µC_per_cm2": 76.6}, "deep_in_A": {"Ce in place of Hf": {"distances_to_the_nearest_counter_ions_Å": [2.11, 2.21, 2.25, 2.27, 2.34, 2.35, 2.36, 3.04], "Bader_charge": 2.41}, "furthest_move_of_a_host_atom": "O, by 0.18 Å"}, "deep_in_B": {"Ce in place of Hf": {"distances_to_the_nearest_counter_ions_Å": [2.11, 2.21, 2.25, 2.27, 2.34, 2.35, 2.36, 3.04], "Bader_charge": 2.41}, "furthest_move_of_a_host_atom": "O, by 0.18 Å"}, "at_the_lowest_of_the_wall's_places": {"Ce in place of Hf": {"distances_to_the_nearest_counter_ions_Å": [2.13, 2.19, 2.27, 2.29, 2.31, 2.31, 2.47, 2.86], "Bader_charge": 2.41}, "furthest_move_of_a_host_atom": "O, by 0.19 Å"}}, "from_the_last_filled_level_to_the_first_empty_one_on_the_k-mesh_deep_in_A_deep_in_B_and_at_the_lowest_place_eV": {"r²SCAN+rVV10": [2.43, 2.43, 2.45], "HSE06": [4.01, 4.0, 4.02], "with_the_walls_and_no_defect": {"r²SCAN+rVV10": 4.98, "HSE06": 6.11}}, "structure_in_r²SCAN+rVV10": {"about": "The atoms within 3.9 Å of the defect at the lowest of the wall's places, in Å from it.", "atoms": ["Ce 0.000 0.000 0.000", "O -1.876 -0.946 -0.368", "O 1.763 -1.285 -0.146", "O 0.580 0.757 -2.059", "O -1.422 1.790 -0.075", "O 0.026 1.095 2.029", "O 1.804 1.446 0.076", "O 0.156 -1.670 1.809", "O 0.017 -1.829 -2.198", "Hf 3.468 -0.186 0.011", "Hf 1.765 2.462 -1.756", "Hf 1.862 2.391 1.936", "Hf -1.607 2.624 1.868", "Hf 0.199 -0.297 3.589", "Hf -1.692 -2.644 1.854", "O -1.750 -0.871 3.089", "Hf -0.150 -0.216 -3.661", "Hf -1.943 -2.557 -1.811", "Hf 1.763 -2.806 -1.724", "O -1.369 -3.477 -0.071", "Hf -3.783 -0.212 0.001", "Hf -1.930 2.710 -1.821", "Hf 1.919 -2.813 1.897"]}, "notes_on_the_results": {"doubts": ["At 1 of its places the flat wall was no minimum, and all or part of it moved with no barrier."]}, "run_times": ["r²SCAN+rVV10 relaxation of the unit cell in our DFT code, with starts or steps proposed by the learned potential PET-MAD, and its Berry phases (12 atoms): 73 s on 8 vCPUs (AMD EPYC).", "r²SCAN+rVV10 relaxations and elastic bands of a clean wall in our DFT code, with starts or steps proposed by the learned potential PET-MAD (132 atoms): 3,622 s on 8 vCPUs (AMD EPYC).", "r²SCAN+rVV10 single points in our DFT code, with a search for lower electronic states (132 atoms): 1,053 s on 8 vCPUs (AMD EPYC).", "r²SCAN+rVV10 relaxations and elastic bands of the clean wall in the defect's cell, in our DFT code, with starts or steps proposed by the learned potential PET-MAD (264 atoms): 4,125 s on 32 vCPUs (AMD EPYC).", "r²SCAN+rVV10 relaxations of the defect with the wall at one place, in our DFT code, with starts or steps proposed by the learned potential PET-MAD, 6 runs (264 atoms): 458 to 923 s each on 16 vCPUs (AMD EPYC, Intel Xeon).", "r²SCAN+rVV10 relaxations in our DFT code, where the defect's forms at the wall's places differed, from each other's (264 atoms): 3,839 s on 16 vCPUs (AMD EPYC).", "a search by the learned potential PET-MAD for forms of the defect with one anion moved far, and r²SCAN+rVV10 relaxations in our DFT code of any low ones, 6 runs: 101 to 315 s each on 16 vCPUs (AMD EPYC, Intel Xeon).", "r²SCAN+rVV10 elastic bands of one step of the wall, in our DFT code, with starts or steps proposed by the learned potential PET-MAD, 2 runs (264 atoms): 3,343 to 5,303 s each on 16 vCPUs (AMD EPYC, Intel Xeon).", "r²SCAN+rVV10 single points in our DFT code, with a search for lower electronic states, 2 runs (264 atoms): 2,126 to 4,992 s each on 16 vCPUs (AMD EPYC).", "r²SCAN relaxation of the unit cell in our DFT code, with starts or steps proposed by the learned potential PET-MAD, and its Berry phases (12 atoms): 61 s on 8 vCPUs (AMD EPYC).", "r²SCAN single points in our DFT code, with a search for lower electronic states, 2 runs (264 atoms): 1,973 to 4,290 s each on 16 vCPUs (AMD EPYC, Intel Xeon).", "PBEsol relaxation of the unit cell in our DFT code, with starts or steps proposed by the learned potential PET-MAD, and its Berry phases (12 atoms): 63 s on 8 vCPUs (AMD EPYC).", "PBEsol single points in our DFT code, with a search for lower electronic states, 2 runs (264 atoms): 509 to 2,590 s each on 16 vCPUs (AMD EPYC).", "LDA relaxation of the unit cell in our DFT code, with starts or steps proposed by the learned potential PET-MAD, and its Berry phases (12 atoms): 55 s on 8 vCPUs (AMD EPYC).", "LDA single points in our DFT code, with a search for lower electronic states, 2 runs (264 atoms): 508 to 3,861 s each on 16 vCPUs (AMD EPYC).", "HSE06 relaxation of the unit cell in our DFT code, with starts or steps proposed by the learned potential PET-MAD (12 atoms): 63 s on 8 vCPUs (AMD EPYC).", "HSE06 single points in our DFT code, with a search for lower electronic states, 2 runs (264 atoms): 263 to 487 s each on one H100."]}